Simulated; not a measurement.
{"material": "amorphous SiO₂/largely crystalline HfO₂ with an oxide layer of 50% Dy and 50% Lu", "family": "dipole layers between amorphous silica and largely crystalline hafnia", "design": {"dopant": "Lu", "codopant": "Dy", "share": 50}, "added_cations_1e14_per_cm2": {"Dy": 3.63, "Lu": 3.63}, "method": "Learned potentials made this structure. NEP89 quenched the two films, and PET-MAD relaxed them, and then, with every mass set to 25 u, melted the middle of the stack at 5000 K, held it at 3200 K for 4.5 ps, cooled it to 1400 K in 9 ps and then to 100 K, and relaxed it. r²SCAN in our DFT code at 500 eV (PAW, Γ point, dipole correction) then relaxed it for up to 12 steps, towards 0.12 eV/Å. Atoms tagged 0 stayed where the potentials put them, and those tagged 2 moved as one body. The undoped stacks' and crystalline oxides' values were calculated beforehand in our DFT code, with the same PAW files. A threshold shift is the vacuum step of a blank, which is the same stack with a layer of HfO₂, less this stack's. The learned potential is poor for open 4f shells, so it melted Y in place of Dy, and only the DFT relaxation tells the two apart. There Dy is trivalent, with its 4f electrons held in the core, so their levels are left out of the gap.", "check_against_measurements": "This method missed its check: for six elements, differences between mean shifts were 0.32 V off, where 0.25 was allowed and predicting no change gives 0.44. That supports a large change's direction, and not its size. The other quantities are unchecked. Measured with Dy alone, in other stacks: about −0.25 V from a 1 nm cap, of which an unknown share reached the interface (Van Elshocht et al., Journal of Vacuum Science and Technology B 27, 209, 2009). No measured shift was compared for Lu.", "limits": "There is no silicon channel, gate metal or fixed charge, and the layer was put at the interface by hand. The potentials have no explicit long-range electrostatics. PET-MAD's energies favour large dipoles more than r²SCAN's do, so it probably exaggerates differences between layers. The slab's free faces can set its gap. The melt's height is fixed by an assumed volume for each oxide, which the added thickness mostly repeats.", "note": "This is one small glass. Its step scatters from glass to glass by 0.6 to 1.2 V, depending on the layer, so only the mean of many is a prediction. A state's shares are as our DFT code divides it among the atoms, and another division would give other shares.", "caution": "Some of these results are doubtful; see the notes after them.", "zero_of_the_shifts": "The blank only adds HfO₂ to HfO₂, which should shift nothing, yet its vacuum step lies 0.26 ± 0.05 V from that of the stack with no layer, for an unknown cause. So the zero of these shifts is unsure by about that much, and those from the blank were mostly more negative than the measured ones.", "threshold_shift_of_all_cells_V": {"mean": -0.386, "standard_error": 0.072, "cells": 128, "mean_from_the_stack_with_no_layer": -0.121}, "r2SCAN": {"vacuum_step_hafnia_less_silica_eV": 0.159, "slab_gap_eV": 3.867, "highest_filled_state_shares": {"Si": 0.03, "O": 0.94, "Hf": 0.01, "Lu": 0.0, "Dy": 0.02}, "lowest_empty_state_shares": {"Si": 0.26, "O": 0.72, "Hf": 0.01, "Lu": 0.01, "Dy": 0.01}, "threshold_shift_V": -1.632, "largest_force_left_eV_per_angstrom": 0.25, "dopants": {"Dy": {"effective_coordination_number": 5.69, "oxygen_bond_angstrom": 2.261, "share_of_its_oxygens_on_Si": 0.41, "share_of_its_oxygens_on_Hf": 0.53}, "Lu": {"effective_coordination_number": 5.29, "oxygen_bond_angstrom": 2.213, "share_of_its_oxygens_on_Si": 0.47, "share_of_its_oxygens_on_Hf": 0.47}}, "Si_O_Si_bridges": 41, "oxygens_on_one_Si": 13, "O_O_bonds": 0}, "structure_from_the_learned_potentials": {"cell_angstrom": [10.5, 10.5, 29.0], "elements": "Si Si O O O O O Si O O Si O O O Si O O O Si O O Si Si O O O O Si O O O O Si O Si O Si O Si O O O O O Si O Si Si Si O O Si Si O O O O O O Si O O O O O Si O Si Si O Si O O O O Hf O Hf Hf Hf O O O O O O Hf Hf Hf O O O Hf Hf Hf O O O O O Hf O O O O Hf Hf O O Hf O Hf O O O Hf Hf O O O Hf Hf O O Hf O Hf Hf O Hf O Hf O O O O O O O O O O O O O O O O O Lu Dy O Lu Lu O O O Lu O Dy O Dy O Dy", "tags": "00011101010000001100100100011011000111101101111110000000010110110001011022212212211211211212211211212222111122221212121212111122212211111111222211111111111111111111", "positions_angstrom": [[7.484, 8.54, 6.179], [7.099, 0.85, 6.168], [1.597, 6.34, 5.837], [6.024, 9.79, 11.874], [2.561, 4.34, 14.078], [8.447, 0.528, 11.326], [4.735, 9.194, 8.846], [1.58, 0.9, 12.323], [6.748, 2.186, 5.302], [2.018, 7.465, 12.564], [2.865, 2.581, 6.304], [6.34, 3.605, 7.412], [8.898, 7.745, 6.226], [1.711, 3.65, 5.868], [1.023, 4.974, 6.479], [5.766, 0.5, 7.068], [5.638, 6.943, 14.236], [10.246, 8.033, 14.32], [5.43, 6.338, 5.943], [4.28, 2.982, 5.664], [6.124, 0.674, 14.967], [6.027, 9.98, 8.318], [9.657, 0.68, 7.998], [5.396, 2.465, 16.89], [5.428, 6.012, 7.558], [2.886, 7.628, 7.794], [1.308, 4.886, 8.081], [4.589, 5.088, 10.521], [1.409, 6.266, 10.365], [9.919, 5.189, 6.287], [6.609, 0.375, 9.522], [0.614, 0.518, 11.07], [6.574, 5.019, 8.195], [10.076, 2.051, 8.792], [5.82, 3.424, 5.871], [1.439, 3.2, 10.016], [6.821, 0.46, 11.152], [4.31, 2.496, 13.903], [2.548, 7.274, 11.085], [6.456, 7.503, 5.513], [4.177, 4.114, 11.765], [9.848, 4.675, 9.593], [7.07, 8.876, 7.728], [2.858, 10.461, 12.443], [9.024, 8.53, 13.329], [6.091, 4.962, 9.798], [7.009, 6.166, 13.993], [3.357, 3.39, 12.98], [9.721, 10.184, 10.844], [3.097, 2.569, 7.904], [2.08, 8.963, 5.708], [1.762, 10.338, 6.538], [2.645, 7.499, 6.189], [8.332, 1.097, 7.188], [2.472, 10.2, 7.982], [7.482, 9.965, 5.368], [10.321, 6.966, 8.238], [2.538, 8.615, 10.166], [4.007, 6.961, 5.5], [0.395, 5.833, 9.247], [2.06, 2.482, 12.456], [2.395, 1.121, 5.784], [9.594, 10.041, 9.197], [3.627, 4.612, 9.297], [0.201, 0.15, 6.868], [9.241, 6.435, 7.116], [7.943, 5.784, 7.808], [10.267, 3.107, 10.036], [3.154, 8.936, 8.716], [9.58, 2.939, 11.433], [2.441, 3.68, 8.893], [5.884, 4.93, 5.215], [5.766, 4.193, 21.768], [5.768, 7.694, 21.762], [8.293, 0.7, 21.962], [6.617, 5.75, 17.567], [8.29, 7.698, 21.959], [4.509, 0.693, 23.346], [1.497, 9.437, 18.274], [9.759, 4.196, 23.357], [3.039, 7.69, 21.953], [10.278, 6.002, 16.228], [0.276, 0.794, 18.747], [0.519, 0.706, 21.764], [2.492, 2.052, 16.103], [7.88, 4.097, 17.596], [4.511, 4.192, 23.351], [6.626, 2.725, 18.47], [9.195, 4.348, 15.99], [5.799, 2.446, 23.725], [2.501, 9.444, 20.191], [0.515, 4.194, 21.774], [9.759, 7.697, 23.346], [3.858, 4.082, 19.779], [8.896, 0.776, 19.602], [3.36, 2.439, 23.78], [8.02, 7.2, 17.764], [7.873, 9.629, 19.972], [0.551, 9.448, 23.708], [5.72, 7.238, 18.786], [1.928, 9.444, 22.241], [0.517, 7.692, 21.764], [3.043, 0.697, 21.955], [3.36, 9.442, 23.766], [7.795, 2.348, 20.145], [9.817, 7.943, 16.729], [3.932, 0.614, 20.016], [10.162, 4.254, 14.188], [8.61, 5.952, 23.779], [9.763, 0.698, 23.349], [5.77, 0.704, 21.766], [1.924, 2.444, 22.254], [7.581, 5.649, 15.51], [5.799, 9.445, 23.713], [3.782, 9.766, 14.886], [7.175, 5.946, 22.251], [7.923, 0.49, 15.557], [8.291, 4.197, 21.971], [3.007, 0.618, 18.17], [3.361, 5.946, 23.777], [3.976, 7.811, 19.709], [7.178, 9.448, 22.249], [0.041, 8.186, 18.525], [8.394, 9.395, 16.755], [6.917, 8.873, 18.302], [5.126, 9.614, 19.598], [4.508, 7.691, 23.341], [1.923, 5.941, 22.253], [8.612, 9.447, 23.777], [1.663, 2.287, 17.98], [0.55, 5.948, 23.725], [7.175, 2.448, 22.256], [2.936, 3.901, 18.009], [4.994, 2.235, 19.641], [5.712, 4.551, 18.976], [4.943, 5.672, 16.547], [3.23, 5.952, 20.128], [3.079, 8.148, 17.993], [0.715, 0.685, 13.702], [0.858, 9.428, 16.376], [8.612, 2.446, 23.785], [5.799, 5.945, 23.718], [0.551, 2.443, 23.728], [3.04, 4.193, 21.968], [0.18, 3.091, 16.792], [9.676, 8.85, 11.807], [2.408, 2.454, 20.092], [5.6, 9.343, 16.923], [6.39, 1.825, 11.947], [4.87, 0.374, 13.236], [1.786, 9.18, 14.269], [8.435, 9.876, 13.995], [0.857, 2.547, 14.726], [4.457, 0.558, 16.415], [8.069, 7.231, 13.28], [7.071, 4.792, 13.133], [7.783, 1.063, 17.898], [7.999, 2.982, 12.845], [8.646, 2.302, 14.933], [1.002, 6.077, 14.17], [4.026, 6.562, 10.904], [3.988, 3.829, 15.959], [2.366, 7.252, 15.23], [4.358, 7.706, 15.818]]}, "structure_after_r2SCAN": {"cell_angstrom": [10.5, 10.5, 29.0], "elements": "Si Si O O O O O Si O O Si O O O Si O O O Si O O Si Si O O O O Si O O O O Si O Si O Si O Si O O O O O Si O Si Si Si O O Si Si O O O O O O Si O O O O O Si O Si Si O Si O O O O Hf O Hf Hf Hf O O O O O O Hf Hf Hf O O O Hf Hf Hf O O O O O Hf O O O O Hf Hf O O Hf O Hf O O O Hf Hf O O O Hf Hf O O Hf O Hf Hf O Hf O Hf O O O O O O O O O O O O O O O O O Lu Dy O Lu Lu O O O Lu O Dy O Dy O Dy", "tags": "00011101010000001100100100011011000111101101111110000000010110110001011022212212211211211212211211212222111122221212121212111122212211111111222211111111111111111111", "positions_angstrom": [[7.484, 8.54, 6.179], [7.099, 0.85, 6.168], [1.597, 6.34, 5.837], [6.333, 9.672, 11.668], [3.172, 4.485, 13.932], [8.696, 0.42, 11.296], [4.735, 9.194, 8.846], [1.876, 0.871, 12.223], [6.748, 2.186, 5.302], [2.231, 7.434, 12.51], [2.865, 2.581, 6.304], [6.34, 3.605, 7.412], [8.898, 7.745, 6.226], [1.711, 3.65, 5.868], [1.023, 4.974, 6.479], [5.766, 0.5, 7.068], [6.439, 7.135, 14.19], [10.788, 8.016, 14.315], [5.43, 6.338, 5.943], [4.28, 2.982, 5.664], [6.752, 1.063, 14.406], [6.027, 9.98, 8.318], [9.657, 0.68, 7.998], [6.067, 2.662, 16.673], [5.428, 6.012, 7.558], [2.886, 7.628, 7.794], [1.308, 4.886, 8.081], [4.653, 5.047, 10.442], [1.452, 6.254, 10.332], [9.919, 5.189, 6.287], [6.787, 0.377, 9.396], [0.862, 0.567, 10.976], [6.574, 5.019, 8.195], [10.076, 2.051, 8.792], [5.82, 3.424, 5.871], [1.458, 3.206, 10.03], [7.1, 0.384, 10.992], [4.643, 2.416, 13.777], [2.627, 7.231, 11.006], [6.456, 7.503, 5.513], [4.375, 3.98, 11.605], [9.865, 4.658, 9.626], [7.07, 8.876, 7.728], [3.208, 10.491, 12.218], [9.554, 8.36, 13.263], [6.153, 4.964, 9.772], [7.645, 6.116, 13.94], [3.653, 3.331, 12.914], [10.012, 10.148, 10.802], [3.097, 2.569, 7.904], [2.08, 8.963, 5.708], [1.762, 10.338, 6.538], [2.645, 7.499, 6.189], [8.332, 1.097, 7.188], [2.472, 10.2, 7.982], [7.482, 9.965, 5.368], [10.321, 6.966, 8.238], [2.547, 8.603, 10.152], [4.007, 6.961, 5.5], [0.39, 5.823, 9.253], [2.288, 2.466, 12.495], [2.395, 1.121, 5.784], [9.748, 10.013, 9.167], [3.649, 4.617, 9.231], [0.201, 0.15, 6.868], [9.241, 6.435, 7.116], [7.943, 5.784, 7.808], [10.279, 3.084, 10.076], [3.154, 8.936, 8.716], [9.618, 2.876, 11.477], [2.445, 3.679, 8.895], [5.884, 4.93, 5.215], [6.805, 4.33, 21.527], [6.807, 7.83, 21.521], [9.332, 0.836, 21.722], [7.305, 5.908, 17.332], [9.33, 7.834, 21.718], [5.548, 0.83, 23.105], [2.253, 9.598, 18.083], [10.798, 4.332, 23.117], [4.078, 7.827, 21.712], [11.139, 6.113, 16.28], [1.073, 0.876, 18.571], [1.558, 0.843, 21.523], [2.994, 2.129, 15.934], [8.586, 4.274, 17.541], [5.55, 4.328, 23.11], [7.364, 2.861, 18.272], [9.999, 4.566, 16.103], [6.838, 2.582, 23.484], [3.383, 9.584, 19.936], [1.554, 4.33, 21.534], [10.798, 7.833, 23.106], [4.609, 4.243, 19.515], [9.665, 0.903, 19.352], [4.399, 2.576, 23.539], [8.751, 7.333, 17.669], [8.705, 9.731, 19.763], [1.59, 9.584, 23.468], [6.324, 7.511, 18.232], [2.967, 9.58, 22.0], [1.556, 7.829, 21.523], [4.082, 0.833, 21.714], [4.4, 9.578, 23.526], [8.654, 2.514, 19.893], [10.549, 8.048, 16.69], [4.779, 0.767, 19.734], [10.798, 4.22, 14.325], [9.649, 6.088, 23.538], [10.802, 0.834, 23.108], [6.809, 0.84, 21.525], [2.962, 2.58, 22.013], [8.372, 5.769, 15.43], [6.838, 9.581, 23.472], [4.394, 9.812, 14.702], [8.214, 6.082, 22.01], [8.298, 0.32, 15.408], [9.33, 4.333, 21.73], [3.82, 0.767, 17.924], [4.4, 6.083, 23.536], [4.731, 7.973, 19.432], [8.217, 9.584, 22.009], [0.854, 8.324, 18.441], [9.242, 9.55, 16.724], [7.674, 9.097, 18.101], [5.965, 9.754, 19.319], [5.547, 7.827, 23.1], [2.962, 6.077, 22.012], [9.651, 9.583, 23.536], [2.382, 2.414, 17.842], [1.589, 6.085, 23.484], [8.214, 2.584, 22.015], [3.619, 4.06, 17.776], [5.808, 2.427, 19.499], [6.408, 4.751, 18.754], [5.642, 5.749, 16.286], [3.995, 6.118, 19.873], [3.823, 8.314, 17.732], [1.093, 0.481, 13.59], [1.585, 9.493, 16.212], [9.65, 2.582, 23.544], [6.838, 6.081, 23.477], [1.59, 2.58, 23.487], [4.079, 4.329, 21.728], [0.733, 3.12, 16.878], [10.121, 8.817, 11.744], [3.257, 2.559, 19.861], [6.613, 9.886, 16.532], [6.593, 1.755, 11.696], [5.233, 0.364, 12.972], [2.374, 9.142, 14.125], [8.727, 9.556, 13.944], [1.027, 2.272, 14.786], [5.051, 0.865, 16.026], [8.804, 6.932, 13.062], [7.375, 4.633, 13.331], [8.409, 1.146, 17.755], [8.07, 2.698, 13.017], [9.346, 1.955, 14.832], [1.617, 6.056, 14.168], [4.094, 6.52, 10.825], [4.564, 4.019, 15.738], [3.121, 7.263, 15.056], [5.052, 7.838, 15.721]]}, "notes_on_the_results": {"known_limit": "Where our DFT code holds a lanthanide's 4f shell in the core, it uses pslibrary's PAW files with an added f projector. That projector was set by agreement with VASP, so a repeat in VASP isn't wholly independent. "}, "run_times": ["melt and quench of 2 cells with the learned potential PET-MAD, 64 runs (164 atoms): 3,044 to 5,144 s each on 4 vCPUs (AMD EPYC).", "r²SCAN relaxation in our DFT code, 128 runs (164 atoms): 127 to 1,263 s each on 16 vCPUs (AMD EPYC, Intel Xeon).", "HSE06 single point in our DFT code, 4 runs (164 atoms): 567 to 900 s each on 16 vCPUs (AMD EPYC)."]}